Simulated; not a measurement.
{"formula": "Mg2Ru12P7", "space_group": "P-6", "property": "orbital make-up of the electronic states", "method": {"name": "r²SCAN, with Löwdin's projections of the states", "program": "our DFT code", "known_error": "In our tests on 61 crystals, our DFT code and VASP agreed within 0.05 eV on a centre and 1 point on a share nine times in ten, but another choice of orbitals often changes a share by 10 to 60% of itself, and typically moves a centre by 0.1 eV, or by 0.3 for an early metal's d and 0.7 for a metal's p."}, "notes": ["Our DFT code projects the states on free atoms' orbitals, made orthogonal by Löwdin's method, and our own script averages over energy, so counts and shares are approximate.", "A shell's centre is the mean energy of the middle 80% of its filled states, over all its element's atoms, and its marks are the means around their 10% and 90% points. Its count includes its share of the bonds, so a formally empty shell has one too.", "Energies are from the Fermi level, and states are counted down to −12 eV, or −17 for P 3p. A shell may have gaps between its marks, so its centre is a mean and needn't be a level. Weight in a distant band can pull a mark far out, and the centre too.", "Densities of states are of both spins, and are converged to about 5%, except beside narrow peaks and in dips. Those at the Fermi level are averaged over about 0.1 eV, so beside a steep edge they take in its tail.", "The rest of the states lies in shells that aren't named, such as most elements' outer s, or in no orbital, as between the atoms. Most metals' empty p shells aren't projected on, so their neighbours' counts and shares take in part of that weight."], "caution": "The crystal's structure or ground state is in some doubt; see the notes after the results.", "values": {"filled_shells": {"Ru 4d": {"electrons_per_atom": 7.3, "centre_eV": -2.9, "lower_mark_eV": -6.1, "upper_mark_eV": -0.8}, "P 3p": {"electrons_per_atom": 3.4, "centre_eV": -5.56, "lower_mark_eV": -7.2, "upper_mark_eV": -2.5}}, "states_at_the_fermi_level_per_eV_per_atom": 0.39, "mean_states_per_eV_per_atom_in_ranges_from_the_fermi_level": {"−1.5 to 0 eV": 0.8, "−0.3 to 0 eV": 0.43, "0 to 0.3 eV": 0.22, "0 to 1.5 eV": 0.44}, "shares_at_the_fermi_level_percent": {"Ru 4d": 85, "P 3p": 7, "the rest": 8}, "states_at_the_fermi_level_per_eV_per_atom_of_its_element": {"Ru 4d": 0.57, "P 3p": 0.081}}, "structure": {"cell": {"a": 9.397, "c": 3.798}, "sites": [["Mg", "1a", 0, 0, 0], ["Mg", "1d", "1/3", "2/3", 0.5], ["Ru", "3j", 0.1238, 0.4256, 0], ["Ru", "3j", 0.3971, 0.1967, 0], ["Ru", "3k", 0.0337, 0.793, 0.5], ["Ru", "3k", 0.5411, 0.4539, 0.5], ["P", "1e", "2/3", "1/3", 0], ["P", "3j", 0.0596, 0.6359, 0], ["P", "3k", 0.2772, 0.0297, 0.5]], "relaxed_in": "r²SCAN", "starting_structure": "a calculated one from the Alexandria database"}, "ground_state": {"method": "r²SCAN", "program": "our DFT code", "energy_above_hull_meV_per_atom": 7, "magnetic_order": "none"}, "notes_on_the_results": {"notes": ["Within 1.5 eV of the Fermi level the density of states, per eV and atom and averaged over about 0.1 eV, is highest (1.19) at −1.10 eV. Within 1.5 eV of the Fermi level it is lowest (0.18) at +0.20 eV.", "The remaining notes are on the crystal's structure and ground state.", "Started from a learned potential's guess instead, DFT relaxes the crystal into another form, with space group P-6 and 13.88 Å³ per atom, which is 7 meV per atom lower.", "The crystal lies 7 meV per atom above another structure of this formula, one from Alexandria in space group P-6 too but with its atoms arranged differently."]}, "run_times": {"this_property": ["Our DFT code, r²SCAN single point with density of states (21 atoms, 225 k-points, 1,088-point k-mesh for the density of states): 61 s on 16 vCPUs (AMD EPYC)."]}}